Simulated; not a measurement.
{"formula": "Ag2HgSnTe2S2", "space_group": "C2", "property": "point defect", "of": {"defect": "Sr on Ag's site"}, "method": {"name": "r²SCAN+rVV10 supercell at one k-point, searched from several starting structures in PBEsol, corrected for its size, and set against HSE06's band edges", "program": "VASP 6.6.1, with our DFT code for the band edges and the permittivity, and pydefect 0.10.1 for the correction"}, "notes": ["Charges from +1 to −1 were calculated, in a supercell of 48 atoms whose images lie 11.4 Å apart. There, at one mean-value k-point, away from Γ, VASP relaxed eleven defect structures with PBEsol, and then, with r²SCAN+rVV10, the best at each charge that the defect held. A relaxation stops, often at its first step in the second functional, once it is predicted to gain under 4 meV more in the first or 8 meV in the second, and that gain is counted. One that runs out of steps may have up to 50 meV left. The size correction (after Kumagai and Oba) uses a static permittivity of 13.5 to 17.2 by axis, from our DFT code's perturbation theory with r²SCAN. That functional gives this crystal a direct gap of only 0.26 eV, so the permittivity is a rough one, from a coarse k-mesh that avoids the points of high symmetry.", "The remaining notes are on the crystal's structure and ground state.", "The ground state's two gaps alone don't show whether spin–orbit coupling has inverted the bands.", "r²SCAN+rVV10 puts Cu's and Ag's filled d levels too high, so such a compound's gap is typically 0.6 to 1.1 eV too narrow, and can close."], "caution": "Some of these results are doubtful; see the notes after them.", "values": {"host_band_gap_eV": 0.65, "stable_charges": [1, 0], "transition_levels": [{"charges": "+1/0", "above_valence_band_eV": 0.65, "below_conduction_band_eV": 0.01, "kind": "shallow donor"}], "formation_energy_with_fermi_level_at_valence_band_top_eV": {"+1": 0.77, "0": 1.42}, "formation_energy_with_fermi_level_in_mid_gap_eV": 1.1, "growth_for_these_energies": {"favours_the_defect": "most", "chemical_potentials_from_elements_at_0_K_eV": {"Sr": -4.62, "Ag": -0.06}, "in_equilibrium_with": ["the phases into which the crystal would decompose, in its place", "solid Ag₂Te from the Materials Project", "solid SnS₂ from the Materials Project", "solid Sn₂S₃ from the Materials Project", "solid AgSnTe₂ (structure by analogy)", "solid SrSnS₃ from the Materials Project"]}}, "structure": {"cell": {"a": 13.695, "b": 6.025, "c": 6.037, "beta": 115.1}, "sites": [["Ag", "4c", 0.247, 0, 0.3164], ["Hg", "2a", 0, 0.5451, 0], ["Sn", "2b", 0, 0.0584, 0.5], ["Te", "4c", 0.1405, 0.7852, 0.8666], ["S", "4c", 0.1143, 0.2687, 0.3588]], "relaxed_in": "r²SCAN+rVV10", "starting_structure": "a calculated one from the Open Quantum Materials Database"}, "ground_state": {"method": "r²SCAN+rVV10", "program": "our DFT code", "energy_above_hull_meV_per_atom": 59, "magnetic_order": "none"}, "notes_on_the_results": {"notes": ["Aligned by the mean electrostatic potential, HSE06's valence-band top lies 0.30 eV below r²SCAN+rVV10's, and its conduction-band bottom 0.14 eV above r²SCAN+rVV10's, whose gap is 0.21 eV with the supercell's settings. These values leave out spin–orbit coupling, which narrows the ground state's gap by 0.07 eV. Unless it is said below, a deep level stays put while those edges move, so its depth changes by that edge's shift.", "The level (+1/0) is shallow: no deeper state of its electron was found by a search that began in PBEsol, and a hydrogen-like model with a calculated band mass of 0.1 free-electron masses binds it by under 0.01 eV.", "At a charge of +1, it has 2 S at 2.82 Å and 3 Te at 3.23 to 3.71 Å, where Ag had 2 S at 2.50 to 2.53 Å and 2 Te at 2.80 to 2.83 Å, and lies 0.5 Å off the site.", "These energies put the crystal 59 meV per atom above its competing phases of other formulas, so it is taken as level with them, which narrows the chemical potentials' range or fixes them.", "With the Fermi level at the valence-band top, the formation energy is 2.96 eV at a charge of −1. By these runs that charge is never stable, and in a larger cell the defect may not keep it.", "No growth is in equilibrium with so unstable a crystal. Its own atoms' chemical potentials are on average 0.06 eV higher than those that are used, and one element's may be many times that, which would shift the formation energies, but not the levels.", "With so narrow a gap in r²SCAN the bands are far from parabolic, so the band mass is rough, and so is a shallow level's depth. Only the nearest neighbours are listed, so longer bonds may be left out."], "on_the_method": {"known_error": "Twenty donors' levels were 0.15 eV from measured ones on average, but the seven deeper than 0.1 eV were 0.4 off and the worst 1.4; formation energies were 0.5 eV off for Schottky and Frenkel pairs, nearly all in halides, and a like calculation of neutral oxygen vacancies was 0.8 eV off."}}, "run_times": {"this_property": ["Our DFT code, r²SCAN single point, 2 runs (8 atoms): 6 s (48 k-points) and 18 s (200 k-points) on 4 vCPUs (AMD EPYC).", "Our DFT code, r²SCAN single point with band energies (8 atoms, 96 k-points, bands at 194 k-points): 19 s on 16 vCPUs (AMD EPYC).", "Our DFT code, r²SCAN single point with band energies, 3 runs (8 atoms, 96 k-points): from 13 s (bands at 6 k-points) to 19 s (bands at 16 k-points) on 4 vCPUs (AMD EPYC), summing to 48 s.", "Our DFT code, HSE06 single point with band energies, 2 runs (8 atoms, 75 k-points): 2.7 min (bands at 5 k-points) and 2.9 min (bands at 2 k-points) on 16 vCPUs.", "Our DFT code, HSE06 single point (8 atoms, 75 k-points): 60 s on 16 vCPUs (AMD EPYC).", "Our DFT code, r²SCAN single point with band energies (8 atoms, 75 k-points, bands at 4 k-points): 10 s on 4 vCPUs (AMD EPYC 9R45).", "Our DFT code, r²SCAN DFPT permittivity and Born charges with their ground state (8 atoms, 48 k-points): 8.1 min on 4 vCPUs (Intel Xeon 6975P-C).", "Our DFT code, r²SCAN DFPT Γ-point phonons with their ground state (8 atoms, 48 k-points): 46 min on 4 vCPUs (AMD EPYC).", "pydefect, finite-size charge corrections, 12 runs: 2 to 4 s each on 4 vCPUs (AMD EPYC), summing to 37 s.", "Its runs, timed or not, include those on the perfect crystal, and any on an element, but not those behind its hull of competing phases."]}}